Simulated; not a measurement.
{"property": "binding energies and charge levels of a defect pair", "host": "silicon", "formula": "Si", "space_group": "Fd-3m", "defect": "As on a site of Si next to Sb on a site of Si", "symbol": "As_Si–Sb_Si", "method": "The defects' values and the gaps are calculated by DFT, and not measured. The main ones are the hybrid HSE06's, with r²SCAN's beside them where those were obtained. The program is the DFT code, a plane-wave PAW code, at 420 eV, with one mean-value k-point in each supercell. In every functional the cell is held at r²SCAN's lattice, and the host's sites and the distances between them are r²SCAN's. At each charge r²SCAN relaxed many starts in the small cell (sites, bonds made or broken, spins and random moves), and the best of those in the main cell. HSE06 then relaxed the best few at the charges that might be stable, with further starts where a carrier might settle on one atom. In the main cell the lowest states' energies add r²SCAN's change from that k-point to a 2×2×2 mesh. Charged cells have Kumagai and Oba's correction (Phys. Rev. B 89, 195205), by our own code, with the static permittivity. Band edges are the perfect crystal's in the same functional, a hybrid's from a coarse mesh plus r²SCAN's change to a fine one, and they aren't shifted to the measured gap. As a check of the size, r²SCAN's lowest structures were relaxed again in the large cell. There is no spin–orbit coupling, dispersion term or vibrational energy. Each run's spin is collinear and fixed. Open shells with no net spin were tried only on dangling bonds in a covalent crystal, or where some moments had turned over by themselves. Holes on separate anions were mostly tried only with parallel spins, so their net spin is undecided.", "known_error": "Against 60 measured levels of pairs, most of them in Si and none a deep one in an oxide, this method's HSE06 missed by 0.09 eV on average and by at most 0.42, so close levels or spins may be in the wrong order, and 14 of the 60 came out metastable or at or beyond a band's edge. Against 18 measured binding energies HSE06 missed by 0.21 eV on average and by at most 0.74, nearly always binding too strongly. Other functionals' values weren't checked against measurements. Levels in wide-gap oxides and nitrides are probably less sure, since they move with the share of exact exchange. The large cell moved about 95% of r²SCAN's levels and bindings by 0.09 eV or less, though it tends to move a layered host's further. Searching 61 defects again, with three times the random moves, found a lower state in HSE06 for 5 of them, by 0.2 to 0.5 eV, and at 7 of 183 stable charges.", "definitions": "The two parts are nearest neighbours of their kinds of site, and an interstitial lies beside its partner or on an atom beside it. A binding energy is the separate parts' energy less the pair's, so it's positive where they attract. At a fixed charge the parts share it in the cheapest way that their counted states allow, which may leave a hole (h⁺) or an electron (e⁻) to the crystal. At a given Fermi level each has its own stable charge, and electrons come and go at that level. A neutral defect is the lowest of its neutral state and its charged ones with their carriers given to the crystal, at the band's edge or self-trapped. Each charge has the lowest sites, shape and spin that were found for it, so a level may join states on unlike sites. Levels are thermodynamic. Stable charges, structures and unlabelled values are HSE06's. A level at or just beyond an edge is of a localised state, and may lie inside the real gap, above all where HSE06's is too narrow. Another functional's values are for the same charges, from its own valence band, and may lie outside its own gap. They're left out where no such state was obtained in it, or its lowest isn't counted. A state isn't counted if a carrier has over 30% of its weight spread on the far half of the atoms, so shallow, hydrogen-like levels are missing, and such a donor or acceptor shows as charged across the gap. Nor is one in which the host breaks down at an extreme charge, by joining its anions with more holes than the parts bring or by further atoms leaving their sites, though most that have a milder charge's shape do count, as do most pairs with v_O at +2. Such states weren't searched in full. A state's energy is its cell's less the perfect cell's, with its electrons exchanged at the valence band's top and no reservoir for its atoms. Its nearest atoms are in Å from its middle. An atom's moment is the spin in its share of the cell, which can be a neighbour's dangling bond's. A small v is a vacancy.", "notes_with_values_in_HSE06_unless_they_name_another_method": [], "band_gap_eV": {"HSE06": 1.14, "r2SCAN": 0.77}, "binding_energies": {"at_fixed_charge": [{"reaction": "As_Si(+1) + Sb_Si(+1) → As_Si–Sb_Si(+2)", "binding_eV": {"HSE06": -0.56, "r2SCAN": -0.54, "r2SCAN_in_the_large_cell": -0.54}}, {"reaction": "As_Si(+1) + Sb_Si(+1) + e⁻ → As_Si–Sb_Si(+1)", "binding_eV": {"HSE06": -0.2}}, {"reaction": "As_Si(+1) + Sb_Si(+1) + 2 e⁻ → As_Si–Sb_Si(0)", "binding_eV": {"HSE06": 0.1}}], "by_fermi_level_in_HSE06": [{"fermi_level": "the valence band's top", "reaction": "As_Si(+1) + Sb_Si(+1) → As_Si–Sb_Si(+2)", "binding_eV": {"HSE06": -0.56}}, {"fermi_level": "mid-gap", "reaction": "As_Si(+1) + Sb_Si(+1) → As_Si–Sb_Si(+2)", "binding_eV": {"HSE06": -0.56}}, {"fermi_level": "the conduction band's bottom", "reaction": "As_Si(+1) + Sb_Si(+1) + 2 e⁻ → As_Si–Sb_Si(0)", "binding_eV": {"HSE06": 0.1}}], "between_neutral_defects_in_HSE06": {"binding_eV": {"HSE06": 0.1}, "with_their_carriers_in_the_crystal": ["As_Si(+1)", "Sb_Si(+1)"]}, "further_apart_in_r2SCAN": {"charge": 2, "about": "Some pairings beyond nearest neighbours, on the nearest pair's kinds of site, each relaxed once at its spin, with no search. A negative energy means that it's bound more strongly.", "pairings": [{"sites_apart_Å": 3.85, "energy_above_the_nearest_pair_eV": {"r2SCAN": -0.22}}, {"sites_apart_Å": 4.52, "energy_above_the_nearest_pair_eV": {"r2SCAN": -0.27}}, {"sites_apart_Å": 5.45, "energy_above_the_nearest_pair_eV": {"r2SCAN": -0.31}}]}}, "stable_charges_in_HSE06": [2, 1, 0], "charge_transition_levels": [{"transition": "(+2/+1)", "above_valence_band_eV": {"HSE06": 0.79, "r2SCAN": 0.47, "r2SCAN_in_the_large_cell": 0.45}, "below_conduction_band_in_HSE06_eV": 0.36}, {"transition": "(+1/0)", "above_valence_band_eV": {"HSE06": 0.84, "r2SCAN": 0.67, "r2SCAN_in_the_large_cell": 0.68}, "below_conduction_band_in_HSE06_eV": 0.3}], "parts_alone": {"As_Si": {"stable_charges_in_HSE06": [1], "charge_transition_levels": []}, "Sb_Si": {"stable_charges_in_HSE06": [1], "charge_transition_levels": []}}, "states": [{"method": "HSE06, with r²SCAN's change to the finer mesh in its energy", "charge": 2, "stable_for_fermi_levels_eV": [0.0, 0.79], "net_spin_μB": 0, "structure": "One Sb lies on a 4-fold site of Si, with 3 Si at 2.56 Å and 1 As at 2.62 Å. One As lies on a 4-fold site of Si, with 3 Si at 2.42 Å and 1 Sb at 2.62 Å. Those two atoms are 2.62 Å apart.", "energy_eV": {"HSE06": -10073.254}, "of_which_Kumagai_Oba_correction_eV": 0.56, "nearest_atoms": ["Sb 0.75 -0.76 0.76", "As -0.75 0.76 -0.76", "Si -2.08 -0.76 -2.08", "Si 0.76 2.09 -2.09", "Si -2.09 2.08 0.76", "Si 2.20 0.79 2.19", "Si 2.20 -2.19 -0.79", "Si -0.80 -2.20 2.20"]}, {"method": "HSE06, with r²SCAN's change to the finer mesh in its energy", "charge": 1, "stable_for_fermi_levels_eV": [0.79, 0.84], "net_spin_μB": 1, "structure": "One As lies on a 4-fold site of Si, with 3 Si at 2.39 to 2.40 Å and 1 Sb at 2.73 Å. One Sb lies on a 4-fold site of Si, with 3 Si at 2.54 to 2.55 Å and 1 As at 2.73 Å. Those two atoms are 2.73 Å apart. Its largest moments, in μB, are 0.17 on Sb and 0.14 on As.", "energy_eV": {"HSE06": -10072.468}, "of_which_Kumagai_Oba_correction_eV": 0.184, "nearest_atoms": ["As -0.78 -0.78 -0.80", "Sb 0.78 0.78 0.80", "Si -2.10 0.73 -2.11", "Si 0.73 -2.10 -2.11", "Si -2.09 -2.09 0.73", "Si 2.22 -0.77 2.22", "Si -0.77 2.21 2.22", "Si 2.20 2.20 -0.76"]}, {"method": "HSE06, with r²SCAN's change to the finer mesh in its energy", "charge": 0, "stable_for_fermi_levels_eV": [0.84, 1.14], "net_spin_μB": 0, "structure": "One Sb lies on a 4-fold site of Si, with 3 Si at 2.55 to 2.56 Å. One As lies between the sites, with 3 Si at 2.35 to 2.36 Å. A 4-fold site of Si is empty, 2.14 Å from the Sb and 1.17 Å from the As. Those two atoms are 3.31 Å apart.", "energy_eV": {"HSE06": -10071.626}, "of_which_Kumagai_Oba_correction_eV": 0, "nearest_atoms": ["Sb 1.04 -1.06 -1.04", "As -0.86 0.87 0.86", "Si 1.23 1.64 1.64", "Si -1.64 1.64 -1.23", "Si -1.63 -1.22 1.63", "Si 2.62 -2.62 0.22", "Si -0.22 -2.62 -2.62", "Si 2.61 0.22 -2.61", "Si -2.97 2.97 0.18", "Si -0.18 2.97 2.97", "Si -2.97 0.18 2.97"], "next_state_found": {"method": "HSE06, with r²SCAN's change to the finer mesh in its energy", "higher_by_eV": {"HSE06": 0.22}, "net_spin_μB": 0, "structure": "One As lies on a 4-fold site of Si, with 3 Si at 2.38 to 2.40 Å and 1 Sb at 2.80 Å. One Sb lies on a 4-fold site of Si, with 3 Si at 2.52 to 2.55 Å and 1 As at 2.80 Å. Those two atoms are 2.80 Å apart."}}], "search": {"charges_tried": [-2, -1, 0, 1, 2, 3, 4], "r2SCAN_relaxations_in_the_small_cell": 261, "r2SCAN_relaxations_in_the_main_cell": 12, "HSE06_relaxations": 5}, "host_crystal": {"lattice": "relaxed in r²SCAN", "primitive_cell_Å": ["0.0000 2.7221 -2.7221", "-2.7221 -2.7221 0.0000", "0.0000 2.7221 2.7221"], "atoms_Å": ["Si -2.0415 0.6805 -2.0416", "Si -0.6805 2.0416 2.0416"], "static_permittivity_in_r2SCAN_xx_yy_zz": [11.7, 11.7, 11.7], "supercells": {"small": {"atoms": 64, "nearest_image_Å": 10.9}, "main": {"atoms": 216, "nearest_image_Å": 16.3, "matrix": [[-3, -6, -3], [-3, 0, 3], [-3, 0, -3]], "k_point": [0.23, -0.23, -0.25]}, "large": {"atoms": 512, "nearest_image_Å": 21.8}}}, "run_times": ["search of many r²SCAN relaxations, four at a time, in the small cell, 11 runs (64 atoms): 256 to 846 s each on 16 vCPUs (AMD EPYC).", "r²SCAN relaxation, in the main cell, 16 runs: 70 to 389 s each on 8 vCPUs (AMD EPYC).", "HSE06 band edges, in the primitive cell (2 atoms): 7 s on 32 vCPUs (AMD EPYC).", "r²SCAN band edges, in the primitive cell, 2 runs (2 atoms): 6 to 14 s each on 32 vCPUs (AMD EPYC).", "HSE06 relaxation, in the main cell, 6 runs: 7 to 23 s each on one H100.", "r²SCAN single point, in the main cell on 2×2×2 k-points, 12 runs: 87 to 275 s each on 16 vCPUs (AMD EPYC).", "r²SCAN single point, in the main cell, 4 runs: 61 to 147 s each on 8 vCPUs (AMD EPYC).", "r²SCAN relaxation, in the large cell: 113 s on 32 vCPUs (AMD EPYC).", "r²SCAN relaxation, in the large cell, 3 runs: 9 to 16 s each on one H100."]}